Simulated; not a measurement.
{"formula": "FrHg", "space_group": "Cmcm", "property": "band gap", "method": {"name": "HSE06, without phonons or spin–orbit coupling", "program": "dft", "known_error": "In our tests HSE06 closed several narrow gaps, of up to 0.3 eV, and an optical one of 0.75 eV. A zero can also be false where the real crystal has a lower symmetry."}, "notes": ["The remaining notes are on the crystal's structure and ground state.", "Nearly all the compounds of Fr from which the hull is built are copies of like elements' compounds, so a missing competing phase is likelier than usual."], "values": {"band_gap_eV": 0.0, "band_gap_with_spin_orbit_eV": null}, "structure": {"cell": {"a": 5.582, "b": 13.98, "c": 5.275}, "sites": [["Fr", "4c", 0, 0.1456, 0.25], ["Hg", "4c", 0, 0.4435, 0.25]], "relaxed_in": "r²SCAN", "starting_structure": "a guess, made by putting other elements into another crystal's structure, with its cell estimated from like compounds, by learned potentials and a fit to DFT's volumes"}, "ground_state": {"method": "r²SCAN", "program": "dft", "energy_above_hull_meV_per_atom": 0, "band_gap_eV": 0.0, "band_gap_with_spin_orbit_eV": 0.0, "magnetic_order": "none"}, "notes_on_the_results": {"notes": ["HSE06 with spin–orbit coupling wasn't run, since so plain a metal would have no gap with it either."]}, "run_times": {"this_property": ["HSE06 single point with band energies (4 atoms, 90 k-points, bands at 11 k-points): 32 s on 16 vCPUs (Intel Xeon)."]}}